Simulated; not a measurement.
{"step": "CoCp(CO)2* → CoCp(CO)* + CO*", "covered_by": "H*, 12 in the cell, or 8.1 a nm²", "abbreviations": {"Cp": "cyclopentadienyl, C5H5"}, "face": "CoSi₂(111)", "about": "Part of a network of reactions for the thermal atomic layer deposition of CoSi2 on itself. The slab was cut from the crystal at rev-vdW-DF2's lattice (a = 5.349 Å), and is 10.7 Å thick, with its lowest 50% of atoms held and Si outermost. In rev-vdW-DF2 it had the lowest surface energy of 18 endings of 9 low-index faces that aren't polar, each in its smallest cell, at chemical potentials midway between those of the film's equilibria with its two neighbouring solids. In rev-vdW-DF2's tests of this slab with Cl, CO and an adatom, a finer k-mesh than the energies' moved an energy of adsorption by up to 0.02 eV (1.6%), a wider cell (where the site was the same) by 0.01 eV (1.2%), and more held layers by 0.09 eV (7.5%), where the percentages are of those energies' mean size.", "method": "Plane-wave PAW DFT in our DFT code. rev-vdW-DF2 made the structures and vibrations, from starts that learned potentials proposed, and r²SCAN+rVV10, optB88-vdW and RPBE are single points on those structures. optB88-vdW is close kin to rev-vdW-DF2, so their agreement shows little. RPBE has no dispersion, so it binds large fragments too weakly, to the slab and to each other. A star marks what is adsorbed. Energies are electronic, with no zero-point energy unless they say so. PET-MAD ran with D3 dispersion. The slab is Co48Si96, with its lowest 72 atoms held, in a cell of 1.49 nm² by 27.5 Å, with a dipole correction. Its k-mesh is 2×2 shifted for structures and 3×3 shifted for energies, which are extrapolated from a Gaussian smearing of 0.2 eV. Each energy had a search for lower electronic states. rev-vdW-DF2's also tested for a magnet, and the other methods have spin only where it found one. In a bond or a structure the slab's atoms are marked (s) and the layer's (l), and z is from the slab's highest atom under the layer alone. Atoms count as bonded within 1.22 times the sum of their covalent radii plus 0.1 Å, and hollows of different stacking aren't told apart. Wavenumbers are with the slab held still, so by the reduced mass the stretch of a bond to one of its atoms is too low, by up to about half where that atom is much the lighter. The layer is held still too, so the stretch of a heavy atom's bond to one of its light atoms can be several times too low. The layer's copies are spectators, and whatever the equation names is added to them. Every structure has that same count, which stay whole on the slab but are arranged anew, and its energy is taken against the layer alone, as its own search arranged it, which needn't be the lowest way. What is added can squeeze the spectators into the rest of a small cell, which can cost more than on a wide face at this coverage. Only a metal atom that is added, bare or in a complex, may bond to spectators, and not if one of its ligands is their like. Any other bond to one counts as another species, and so as another step. Whether such a layer would form, or last at a process's temperature, isn't tested here. Each reactant and product is at its lowest found, in a cell of its own with the whole layer. But CoCp(CO)2* was sought by landing the free molecule, so a lower form may lie behind a barrier. A path may pass through such a form, and the values still count from the given one.", "the_layer_alone_in_rev-vdW-DF2": {"copies_by_their_bonds": {"H to 1 Co and 1 Si": 12}}, "search": "The learned potential PET-MAD began 18 scans and 40 guesses with the bonds half made, tried tops in 96 further arrangements of the spectators, and refined the lowest. DFT tried 3 of its lowest paths, and a lower one may exist. Moves between sites, of the spectators too, are taken to be faster than the step.", "known_errors": ["Against 15 barriers of small molecules on Ru, Rh, Ir and NiAl, derived from measurements (three are those of functionals that match molecular beams, one of them RPBE), the mean absolute error was 0.41 eV (46% of the mean size) in rev-vdW-DF2, 0.50 (55%) in r²SCAN+rVV10, 0.35 (39%) in optB88-vdW and 0.16 (18%) in RPBE. On average rev-vdW-DF2 put the 7 from the gas 0.56 eV (77%) too low, the 5 splittings on the surface 0.29 eV (31%) too low and the 3 recombinations 0.28 eV (22%) too high. In rev-vdW-DF2, 29 differences between them of over 0.2 eV (0.87 on average) were 58% off, and 86% had the right sign. So rev-vdW-DF2 missed our pass mark (0.2 eV and 25%, with differences under 50% off and 85% right in sign). RPBE met it. Trends between faces are barely tested. No measured case had a halogen, a precursor or a large ligand, or was on Mo or a silicide.", "In all 26 whole reactions that were checked against tabulated enthalpies (of metal halides, carbonyls and RuO₄), all four methods put the way from the gaseous precursor to the film too far uphill, by a mean 1.6 to 1.9 eV a molecule (47% to 57% of the mean size). Their spread doesn't show this error, and how it's shared among the steps is unknown.", "That check is of clean faces. Among spectators only two values were checked, water's binding among O on Ru and CO's barrier to burning among O on Rh (with 0.44 of a layer, against the measured 0.5), and the mean absolute error was 0.18 eV (20% of the mean size) in rev-vdW-DF2, 0.33 (37%) in r²SCAN+rVV10, 0.18 (21%) in optB88-vdW and 0.27 (30%) in RPBE. These are too few for a pass.", "A lower arrangement may exist. A fragment that is no step's reactant has seldom had such a start.", "Of 161 random states and tops on covered faces, a search twice as long from another seed found one lower by over 0.1 eV for 29 (18%), by 1.12 eV at most, and only a higher one for 25. It found one for 1 of the 2 that had none.", "In 14 random cases with no spin in the narrower cells, VASP's r²SCAN+rVV10 gave the saddles' heights over their two ends within 0.008 eV of this program's on average (1.0% of their mean size), and 0.04 eV at worst."], "outcome": "The top is a saddle that was converged on DFT's forces, with a negative curvature along its mode. DFT relaxations from its two sides gave the structures before and after it. Those could stop at 0.05 eV/Å, so either may be a shelf and no true minimum.", "top_above_the_reactants_eV": {"covered": {"rev-vdW-DF2": 0.63, "r²SCAN+rVV10": 0.61, "optB88-vdW": 0.7, "RPBE": 0.86, "range": "0.25 eV, 36% of their mean size (0.09 eV without RPBE)"}, "clean": {"rev-vdW-DF2": 0.85, "r²SCAN+rVV10": 0.96, "optB88-vdW": 0.88, "RPBE": 1.04}}, "top_above_the_free_molecule_eV": {"covered": {"r²SCAN+rVV10": -0.65, "optB88-vdW": -0.91, "RPBE": 0.97, "signs": "differ, but only by RPBE's"}, "clean": {"rev-vdW-DF2": -0.48, "r²SCAN+rVV10": -0.66, "optB88-vdW": -0.44, "RPBE": 1.09}}, "rise_of_the_top_from_the_clean_face_eV": {"r²SCAN+rVV10": 0.01, "optB88-vdW": -0.47, "RPBE": -0.13, "signs": "too near zero to tell"}, "entrance": "PET-MAD pressed the molecule through the layer onto the slab and lifted it off in several ways, and DFT relaxed only the highest point of the lowest one or two, with the height of its centre held and springs that keep its bonds from stretching far, which can raise it. A point whose layer then moved by over 0.8 Å is passed over, so the easiest way in may be lower. It lay 3.3 Å from the slab, and at -0.36 eV against the free molecule in rev-vdW-DF2. So no clear barrier over the gas was seen, but the potential may hide one further in.", "rates": {"about": "By transition-state theory, at kT/h over the highest in free energy of the top and the two sides, with no tunnelling, diffusion or count of equivalent paths. Where two fragments meet, a constant is per site, and is to be multiplied by both coverages. The adsorbate's atoms vibrate harmonically on a rigid slab, with imaginary modes and those under 50 cm⁻¹ raised to that, which understates the entropy of what is loosely bound. They leave out the layer's own vibrations and the entropy of its arrangements. The products apart have no energy here, so no rise to them is counted.", "°C": [200, 300, 400], "forward": {"rev-vdW-DF2_zero_point_change_to_the_top_eV": -0.04, "rev-vdW-DF2_prefactor_over_the_top_at_300_°C_per_s": "1.2e+12", "log10_rate_constant_per_s": {"rev-vdW-DF2": [5.7, 6.9, 7.7], "r²SCAN+rVV10": [6.0, 7.1, 7.8], "optB88-vdW": [5.1, 6.3, 7.2], "RPBE": [3.3, 4.8, 5.9], "range": [2.7, 2.3, 1.9], "range_without_RPBE": [0.9, 0.8, 0.6]}}, "from_the_gas": {"about": "Of an ideal gas that is trapped at every collision, and then either leaves or takes this step, on 15 sites a nm². It assumes a free way to where the path begins, which may be a ready hole in the layer, so the real chance may be orders of magnitude lower.", "collisions_per_site_and_s_at_10_Pa": [6000.0, 5500.0, 5000.0], "log10_chance_per_collision_if_the_way_in_is_free": {"rev-vdW-DF2": [0.0, -0.1, -0.5], "r²SCAN+rVV10": [-0.1, -0.5, -1.2], "optB88-vdW": [0.0, 0.0, -0.1], "RPBE": [-16.5, -14.6, -13.2], "range": [16.5, 14.6, 13.1], "range_without_RPBE": [0.1, 0.5, 1.1]}}}, "in_rev-vdW-DF2": {"apart": {"CoCp(CO)2*": "Co to 1 Co and 2 Si; C to 1 Si (×2)"}, "along_the_path": {"before": {"eV_against_the_top_on_the_structures_mesh": -0.62, "parting_Co1–C14_Å": 1.75, "bonded": "Co to 1 Co and 2 Si; C to 1 Si"}, "top": {"eV_against_the_top_on_the_structures_mesh": 0.0, "parting_Co1–C14_Å": 2.08, "bonded": "Co to 1 Co and 2 Si; C to 1 Si; C to 1 Co and 1 Si"}, "after": {"eV_against_the_top_on_the_structures_mesh": -0.98, "parting_Co1–C14_Å": 3.51, "bonded": "Co to 1 Co and 2 Si; C to 1 Si; C to 1 Co"}}, "at_the_top": {"bonds_to_the_slab_Å": {"Co1–Si(s)": [2.43, 2.61], "Co1–Co(s)": [2.69], "C4–Si(s)": [1.93], "C14–Si(s)": [2.01], "C14–Co(s)": [2.28]}, "own_bonds_Å": {"Co1–C2": 2.26, "C2–C4": 1.52, "Co1–C6": 2.28, "C4–C6": 1.51, "Co1–C8": 2.09, "C6–C8": 1.4, "Co1–C10": 2.08, "C2–C10": 1.41, "C8–C10": 1.44, "Co1–C12": 1.75, "C12–O13": 1.16, "Co1–C14": 2.08, "C14–O15": 1.2}, "bader_charge_e": -1.19, "bader_charges_e": {"Co1": 0.43, "C2": -0.11, "C4": -0.55, "C6": -0.11, "C8": -0.08, "C10": -0.09, "C12": 0.9, "O13": -1.13, "C14": 0.37, "O15": -1.07}, "work_function_eV": {"the_layer_alone": 4.3, "with_it": 4.32}, "wavenumbers_cm-1": "101i 68 82 105 112 127 137 155 182 193 227 257 279 307 404 413 452 492 531 571 607 752 770 802 812 890 919 932 957 1033 1051 1052 1093 1160 1244 1363 1366 1420 1666 1960 2790 3106 3117 3132 3139", "to_the_nearest_spectators_Å": ["H3–H(l) 2.22", "H7–H(l) 2.24", "H7–H(l) 2.26"], "structure_Å": "Co1 0.00 0.00 1.85; C2 -0.20 -2.16 2.49; H3 -1.03 -2.81 2.24; C4 1.23 -2.42 2.05; H5 1.65 -3.32 2.55; C6 1.85 -1.14 2.55; H7 2.88 -0.83 2.35; C8 1.06 -0.57 3.56; H9 1.36 0.20 4.26; C10 -0.24 -1.21 3.52; H11 -1.08 -0.98 4.17; C12 -0.02 1.61 2.53; O13 -0.05 2.62 3.10; C14 -2.01 0.47 1.55; O15 -2.75 0.55 2.49; Co(s) 0.37 -0.76 -0.70; Si(s) 1.37 1.06 0.14; Si(s) -1.68 -0.80 0.02; Si(s) 1.44 -2.63 0.14; Co(s) -2.82 1.09 -0.49; H(l) -2.61 -2.03 0.89; H(l) 4.08 -2.04 0.90; H(l) 4.08 0.46 0.95"}}, "notes": ["CoCp(CO)2* is bound differently on the clean face (Co to 1 Co and 1 Si; C to 1 Co), so the two faces' values are of unlike states.", "In RPBE the reactant lies above the free molecule at this structure, so barriers and rates from that state mean little there."], "run_times": ["a search for a fragment's layers with the learned potential PET-MAD (179 atoms): 4,039 s on 16 vCPUs (Intel Xeon).", "anneals by molecular dynamics, and relaxations with a learned potential, and not DFT (156 atoms): 36 s on one shared H100.", "relaxations with a learned potential, and not DFT (156 atoms): 1 s on one shared H100.", "rev-vdW-DF2 relaxation of a slab in our DFT code, 4 runs (156 atoms): 91 to 229 s each on 16 vCPUs (AMD EPYC, Intel Xeon).", "rev-vdW-DF2 single point on a slab in our DFT code, with a search for lower electronic states, 4 runs (156 to 171 atoms): 46 to 1,297 s each on 16 vCPUs (AMD EPYC, Intel Xeon).", "a search for a fragment's poses with the learned potential PET-MAD (159 atoms): 2,742 s on 16 vCPUs (AMD EPYC).", "a search for a step's saddles with the learned potential PET-MAD, 2 runs (159 to 171 atoms): 4,986 to 5,248 s each on 16 vCPUs (AMD EPYC, Intel Xeon).", "a search for a fragment's poses among spectators with the learned potential PET-MAD (171 atoms): 2,011 s on 16 vCPUs (Intel Xeon).", "rev-vdW-DF2 search for a saddle and its ends in our DFT code, with the learned potential PET-MAD choosing the steps (171 atoms): 1,580 s on 16 vCPUs (AMD EPYC).", "r²SCAN+rVV10 single point on a slab in our DFT code, with a search for lower electronic states, 2 runs (156 to 171 atoms): 429 to 552 s each on 16 vCPUs (Intel Xeon).", "optB88-vdW single point on a slab in our DFT code, with a search for lower electronic states, 2 runs (156 to 171 atoms): 101 to 104 s each on 16 vCPUs (AMD EPYC, Intel Xeon).", "RPBE single point on a slab in our DFT code, with a search for lower electronic states, 2 runs (156 to 171 atoms): 88 to 278 s each on 16 vCPUs (Intel Xeon).", "rev-vdW-DF2 force constants of an adsorbate by finite differences in our DFT code, 3 runs (171 atoms): 714 to 1,251 s each on 16 vCPUs (AMD EPYC, Intel Xeon)."]}